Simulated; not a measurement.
{"formula": "Ca3Au2Si3", "space_group": "Cmcm", "property": "Mössbauer parameters", "of": {"nucleus": "197Au"}, "method": {"name": "r²SCAN", "program": "dft", "known_error": "Those of linear gold(I) were 11 to 38% too small, and those of square-planar gold(III) up to 1.9 mm/s off, most of all where the measured one is near zero."}, "notes": ["Spin–orbit coupling is left out, which can move the gradients at and beside Au. In our tests it moved some heavy elements' by next to nothing, and Bi's in Bi₂Se₃ by over half.", "The line was fitted to shifts from −1.47 to +2.45 mm/s, so one outside that range may be further off."], "values": {"sites": {"Au": {"isomer_shift_mm_per_s": null, "quadrupole_splitting_mm_per_s": 5.4, "Vzz_1e21_V_per_m2": 50.8, "asymmetry": 0.09, "Vzz_axis": "at 90° to its shortest bond (to Si)"}}}, "structure": {"cell": {"a": 4.297, "b": 10.865, "c": 15.178}, "sites": [["Ca", "4c", 0, 0.0838, 0.25], ["Ca", "8f", 0, 0.365, 0.1014], ["Au", "8f", 0, 0.346, 0.6138], ["Si", "4c", 0, 0.7922, 0.25], ["Si", "8f", 0, 0.0814, 0.0482]], "relaxed_in": "r²SCAN", "starting_structure": "a calculated one from the Alexandria database"}, "ground_state": {"method": "r²SCAN", "program": "dft", "energy_above_hull_meV_per_atom": 39, "magnetic_order": "none"}, "notes_on_the_results": {"notes": ["The parameters are for atoms at rest. Velocities are for the γ ray of 77.3 keV. The splitting has the sign of eQVzz, for the ground level's tabulated quadrupole moment Q of +547 mb (Stone, IAEA, INDC(NDS)-0833, 2021).", "At Au the isomer shift comes out as +4.69 mm/s.", "By Löwdin's projections in the DFT code, Au's d orbitals hold 9.57 electrons, and dxy + dx²−y² − (dxz + dyz)/2 − dz² is −0.08, with z along the axis of Vzz. These counts move charge from anions to cations, so they compare only between sites with like neighbours, and to about 0.03 electron. A positive imbalance makes Vzz more positive, but uneven p orbitals, which aren't counted, often outweigh it.", "The isomer shift is against a source in Pt, from the density at the nucleus by a straight line that is fitted to the measured shifts of 12 sites. It misses those by nearly a fifth of their range, so the shift isn't given as a value."]}, "run_times": {"this_property": ["r²SCAN single point with electric field gradients (16 atoms, 576 k-points): 70 s on 4 vCPUs (Intel Xeon).", "r²SCAN single point with electric field gradients on a coarser k-mesh as a check (16 atoms, 288 k-points): 77 s on 4 vCPUs (Intel Xeon).", "r²SCAN single point (16 atoms, 288 k-points): 18 s on 16 vCPUs (AMD EPYC).", "Together these used 15 vCPU-minutes."]}}